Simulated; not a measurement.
{"formula": "C20H12Cd3N14S6", "space_group": "P-1", "property": "one free layer's structure and bands, and the energy to peel it off the crystal", "method": {"name": "r²SCAN+rVV10, with HSE06 for the gap that is marked so", "program": "dft", "known_error": "In our tests its exfoliation energies lay within the wide scatter of measurements for three crystals and 35% under the one measurement for a fourth, the gaps of 11 monolayers were on average a fifth narrower than tunnelling spectra give on a substrate (which itself narrows them), and the ionisation energies of three dichalcogenides were within 0.15 eV of the usual values on a substrate, so that with the narrow gaps their affinities came out 0.4 to 0.6 eV too large, while wide-gap BN's ionisation energy was 1.5 eV too small. Those tests were all without HSE06."}, "notes": ["Energies are for each Å² that the layer has in the crystal.", "Here k is in the reciprocal vectors of the layer's cell.", "The layer's values leave out spin–orbit coupling.", "The shortest contact between the crystal's layers is N–H.", "The layer was relaxed with about 14 Å of vacuum between its images, keeping its symmetry, and wasn't tested for distortions or unstable vibrations. Its cell is converged to about 0.3% by its stress, with any steps made between relaxations in fixed cells.", "The space group and the ground state are the bulk crystal's, as are the sizes of the errors in the later notes, though their warnings about the method hold for the layer too.", "The remaining notes are on the crystal's structure and ground state.", "The gap in r²SCAN+rVV10 is typically 20 to 30% too narrow, by our tests."], "caution": "Some of these results are doubtful; see the notes after them.", "values": {"exfoliation_energy_meV_per_Å2": 14.0, "exfoliation_energy_meV_per_atom": 35, "layer_band_gap_eV": 2.37, "layer_gap_is_direct": null, "layer_least_direct_gap_eV": 2.4, "layer_least_direct_gap_at": "Γ", "layer_band_gap_hse06_eV": 3.21, "layer_ionisation_energy_eV": 6.43, "layer_electron_affinity_eV": 4.06, "layer_magnetic_order": "none", "layer_thickness_between_outermost_nuclei_Å": 4.65, "layer_strain_when_freed_percent": {"least": -4.2, "greatest": 0.5}, "layer_spacing_in_the_crystal_Å": 5.42, "shortest_contact_between_layers_Å": 2.72}, "structure": {"free_layer": {"layer_group_in_its_standard_setting": "p-1", "cell": {"a": 8.368, "b": 15.935, "gamma": 100.73}, "columns": ["element", "x", "y", "height_Å"], "atoms": [["Cd", 0.4301, 0.3244, -0.08], ["Cd", 0.0, 0.0, 0.0], ["Cd", 0.5699, 0.6756, 0.08], ["C", 0.7692, 0.8397, -1.778], ["C", 0.0736, 0.5611, -1.691], ["C", 0.2418, 0.5617, -1.601], ["C", 0.1706, 0.1713, -1.524], ["C", 0.633, 0.4994, -1.381], ["C", 0.0533, 0.6387, -1.198], ["C", 0.5671, 0.1392, -0.821], ["C", 0.6688, 0.0802, -0.725], ["C", 0.1445, 0.8225, -0.413], ["C", 0.2472, 0.763, -0.292], ["C", 0.7528, 0.237, 0.292], ["C", 0.8555, 0.1775, 0.413], ["C", 0.3312, 0.9198, 0.725], ["C", 0.4329, 0.8608, 0.821], ["C", 0.9467, 0.3613, 1.198], ["C", 0.367, 0.5006, 1.381], ["C", 0.8294, 0.8287, 1.524], ["C", 0.7582, 0.4383, 1.601], ["C", 0.9264, 0.4389, 1.691], ["C", 0.2308, 0.1603, 1.778], ["N", 0.6981, 0.7735, -1.404], ["N", 0.161, 0.0982, -1.287], ["N", 0.3204, 0.6342, -1.083], ["N", 0.204, 0.6815, -0.836], ["N", 0.6634, 0.5645, -0.801], ["N", 0.6092, 0.2177, -0.312], ["N", 0.8119, 0.0998, -0.095], ["N", 0.1881, 0.9002, 0.095], ["N", 0.3908, 0.7823, 0.312], ["N", 0.3366, 0.4355, 0.801], ["N", 0.796, 0.3185, 0.836], ["N", 0.6796, 0.3658, 1.083], ["N", 0.839, 0.9018, 1.287], ["N", 0.3019, 0.2265, 1.404], ["H", 0.9797, 0.5108, -2.056], ["H", 0.3091, 0.513, -1.887], ["H", 0.4492, 0.1234, -1.3], ["H", 0.6374, 0.0169, -1.155], ["H", 0.9452, 0.6652, -1.053], ["H", 0.0298, 0.8079, -0.941], ["H", 0.9702, 0.1921, 0.941], ["H", 0.0549, 0.3348, 1.053], ["H", 0.3626, 0.9831, 1.155], ["H", 0.5508, 0.8766, 1.3], ["H", 0.6908, 0.487, 1.887], ["H", 0.0203, 0.4892, 2.056], ["S", 0.8734, 0.9302, -2.325], ["S", 0.5928, 0.4092, -2.187], ["S", 0.1885, 0.2726, -1.857], ["S", 0.8115, 0.7274, 1.857], ["S", 0.4072, 0.5908, 2.187], ["S", 0.1266, 0.0698, 2.325]], "relaxed_in": "r²SCAN+rVV10"}, "bulk_crystal": {"cell": {"a": 6.865, "b": 8.427, "c": 13.747, "alpha": 86.9, "beta": 84.67, "gamma": 68.71}, "sites": [["Cd", "1a", 0, 0, 0], ["Cd", "2i", 0.1453, 0.5354, 0.6832], ["C", "2i", -0.0108, 0.7001, 0.4666], ["C", "2i", 0.1081, 0.3028, 0.1049], ["C", "2i", 0.2578, 0.8514, 0.7804], ["C", "2i", 0.2791, 0.8659, 0.1889], ["C", "2i", 0.3175, 0.9222, 0.3983], ["C", "2i", 0.3546, 0.8778, 0.4941], ["C", "2i", 0.3897, 0.3876, 0.8907], ["C", "2i", 0.4405, 0.7621, 0.2444], ["C", "2i", 0.4521, 0.7146, 0.0534], ["C", "2i", 0.5038, 0.2917, 0.5076], ["N", "2i", -0.0018, 0.6784, 0.5513], ["N", "2i", 0.047, 0.2379, 0.0472], ["N", "2i", 0.2375, 0.7519, 0.7297], ["N", "2i", 0.2872, 0.8398, 0.0942], ["N", "2i", 0.3967, 0.3639, 0.7952], ["N", "2i", 0.4342, 0.7837, 0.3443], ["N", "2i", 0.4564, 0.3493, 0.598], ["H", "2i", 0.1438, 0.9667, 0.2212], ["H", "2i", 0.2207, 0.0401, 0.3653], ["H", "2i", 0.2556, 0.49, 0.9228], ["H", "2i", 0.2885, 0.9561, 0.557], ["H", "2i", 0.4348, 0.3743, 0.4474], ["H", "2i", 0.4572, 0.6977, 0.9755], ["S", "2i", 0.0309, 0.2622, 0.6502], ["S", "2i", 0.1868, 0.4003, 0.1835], ["S", "2i", 0.283, 0.994, 0.849]], "relaxed_in": "r²SCAN+rVV10", "starting_structure": "a measured one from the Crystallography Open Database"}}, "ground_state": {"method": "r²SCAN+rVV10", "program": "dft", "energy_above_hull_meV_per_atom": 275, "magnetic_order": "none"}, "notes_on_the_results": {"notes": ["The layer changes its shape when it's freed, with atoms moving by up to 1.0 Å.", "The layer's gap comes out indirect, with its valence top at Γ and its conduction bottom at k = (0.5, 0), but by under 0.1 eV, too little for the method to settle.", "In HSE06, by the DFT code, at the same positions and without spin–orbit coupling, the layer's gap is 3.21 eV, direct or nearly so. The crystal's gap in HSE06 is 3.28 eV."]}, "run_times": {"this_property": ["r²SCAN+rVV10 single point, 15 runs (55 atoms): from 15 s (30 k-points) to 20 s (6 k-points, cell with vacuum) on 16 vCPUs (AMD EPYC), summing to 4.2 min.", "r²SCAN+rVV10 relaxation in a fixed cell, 10 runs (55 atoms): from 43 s (30 k-points, 9 steps) to 83 s (6 k-points, cell with vacuum, 21 steps) on 16 vCPUs (AMD EPYC), summing to 9.9 min.", "r²SCAN+rVV10 single point with band energies, 2 runs (55 atoms, 6 k-points, cell with vacuum): 68 s (bands at 41 k-points) and 2.0 min (bands at 77 k-points) on 16 vCPUs (AMD EPYC).", "HSE06 single point with band energies, 2 runs (55 atoms): 36 s (12 k-points, bands at 2 k-points) and 54 s (2 k-points, bands at 3 k-points, cell with vacuum) on 32 vCPUs (AMD EPYC).", "Together these used 5.4 vCPU-hours."]}}